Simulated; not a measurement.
{"formula": "Y2ScPd2", "space_group": "P4/mbm", "property": "orbital make-up of the electronic states", "method": {"name": "r²SCAN, with Löwdin's projections of the states", "program": "our DFT code", "known_error": "In our tests on 61 crystals, our DFT code and VASP agreed within 0.05 eV on a centre and 1 point on a share nine times in ten, but another choice of orbitals often changes a share by 10 to 60% of itself, and typically moves a centre by 0.1 eV, or by 0.3 for an early metal's d and 0.7 for a metal's p."}, "notes": ["Our DFT code projects the states on free atoms' orbitals, made orthogonal by Löwdin's method, and our own script averages over energy, so counts and shares are approximate.", "A shell's centre is the mean energy of the middle 80% of its filled states, over all its element's atoms, and its marks are the means around their 10% and 90% points. Its count includes its share of the bonds, so a formally empty shell has one too.", "Energies are from the Fermi level, and states are counted down to −12 eV, or −17 for Y 4d and Sc 3d. A shell may have gaps between its marks, so its centre is a mean and needn't be a level. Weight in a distant band can pull a mark far out, and the centre too.", "Densities of states are of both spins, and are converged to about 5%, except beside narrow peaks and in dips. Those at the Fermi level are averaged over about 0.1 eV, so beside a steep edge they take in its tail.", "The rest of the states lies in shells that aren't named, such as most elements' outer s, or in no orbital, as between the atoms. Most metals' empty p shells aren't projected on, so their neighbours' counts and shares take in part of that weight.", "The d shells of Y and Sc are wide enough to take in part of the neighbours' states, so their weight in the filled states and at the Fermi level can be too high."], "structure": {"cell": {"a": 7.487, "c": 4.06}, "sites": [["Y", "4g", 0.169, 0.669, 0], ["Sc", "2b", 0, 0, 0.5], ["Pd", "4h", 0.3655, 0.8655, 0.5]], "relaxed_in": "r²SCAN", "starting_structure": "a calculated one from the Open Quantum Materials Database"}, "values": {"filled_shells": {"Y 4d": {"electrons_per_atom": 2.0, "centre_eV": -2.22, "lower_mark_eV": -4.3, "upper_mark_eV": -0.3}, "Sc 3d": {"electrons_per_atom": 1.7, "centre_eV": -1.54, "lower_mark_eV": -3.9, "upper_mark_eV": -0.2}, "Pd 4d": {"electrons_per_atom": 9.3, "centre_eV": -3.69, "lower_mark_eV": -4.4, "upper_mark_eV": -2.8}}, "states_at_the_fermi_level_per_eV_per_atom": 0.75, "mean_states_per_eV_per_atom_in_ranges_from_the_fermi_level": {"−1.5 to 0 eV": 0.54, "−0.3 to 0 eV": 0.73, "0 to 0.3 eV": 1.32, "0 to 1.5 eV": 1.37}, "shares_at_the_fermi_level_percent": {"Y 4d": 44, "Sc 3d": 29, "Pd 4d": 6, "the rest": 21}, "states_at_the_fermi_level_per_eV_per_atom_of_its_element": {"Y 4d": 0.83, "Sc 3d": 1.09, "Pd 4d": 0.11}}, "ground_state": {"method": "r²SCAN", "program": "our DFT code", "energy_above_hull_meV_per_atom": 33, "magnetic_order": "none"}, "notes_on_the_results": {"notes": ["Within 1.5 eV of the Fermi level the density of states, per eV and atom and averaged over about 0.1 eV, is highest (2.01) at +0.50 eV. It stays above half of that from +0.08 to +0.78 eV. Within 1.5 eV of the Fermi level it is lowest (0.22) at −1.10 eV."]}, "run_times": {"this_property": ["Our DFT code, r²SCAN single point with density of states (10 atoms, 225 k-points, 1,296-point k-mesh for the density of states): 17 s on 16 vCPUs (AMD EPYC)."]}}